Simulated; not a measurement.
{"formula": "Zr2(AsO4)2(SO4)", "space_group": "Cc", "property": "dielectric response", "method": {"name": "r²SCAN perturbation theory, at 0 K", "program": "dft", "known_error": "In our tests against measurements, in r²SCAN, electronic permittivities under 5, in transition metals' compounds, were typically 10% off (4 crystals), and static ones under 20 were 4% off (85, mostly measured at room temperature)."}, "notes": ["The indices and the reflectance, at normal incidence, hold well below the gap and above the vibrations, and the polarisability is by Clausius and Mossotti's relation. A single permittivity is a mean over directions, and the single index and the reflectance follow from the mean electronic permittivity. The principal indices are listed lowest first, and the birefringence is their spread.", "Tensors have x along a and y in the plane of a and b, and a Born tensor is that of the atom at its site's listed position, with a row for each direction of the field. An element's sites are numbered in the structure's order.", "The listed frequencies are harmonic, at Γ and transverse, with each degenerate set given once. Stability away from Γ wasn't calculated.", "The static permittivity is for a cell that keeps its shape, so it leaves out any part from a piezoelectric strain.", "The remaining notes are on the crystal's structure and ground state.", "The gap in r²SCAN is typically 20 to 30% too narrow, by our tests."], "caution": "Some of these results are doubtful; see the notes after them.", "values": {"static_permittivity": 8.85, "electronic_permittivity": 2.86, "ionic_permittivity": 5.99, "refractive_index": 1.69, "principal_refractive_indices": [1.669, 1.7, 1.701], "birefringence": 0.031, "reflectance_below_the_gap": 0.066, "electronic_polarisability_Å3_per_formula_unit": 25.7, "static_permittivity_tensor": [[9.01, 0, -0.17], [0, 8.86, 0], [-0.17, 0, 8.67]], "electronic_permittivity_tensor": [[2.88, 0, -0.03], [0, 2.89, 0], [-0.03, 0, 2.79]], "born_charges_e": [{"site": "Zr1", "mean": 5.71, "tensor": [[5.91, -0.03, 0.39], [0.44, 5.57, 0.31], [0.08, -0.04, 5.64]]}, {"site": "Zr2", "mean": 5.81, "tensor": [[5.73, 0.52, -0.29], [0.07, 6.07, 0.37], [-0.58, 0.1, 5.64]]}, {"site": "As1", "mean": 4.3, "tensor": [[4.13, -0.04, -0.63], [0.11, 4.62, -0.08], [-1.0, 0.03, 4.14]]}, {"site": "As2", "mean": 4.33, "tensor": [[4.61, 0.12, 0.04], [0.53, 4.28, -0.35], [0.66, -1.07, 4.1]]}, {"site": "S", "mean": 4.41, "tensor": [[4.66, 0.11, 0.11], [0.25, 4.51, -0.42], [0.7, -0.94, 4.06]]}, {"site": "O1", "mean": -1.98, "tensor": [[-1.11, -0.04, 0.1], [-0.05, -2.47, 1.24], [0.16, 1.32, -2.37]]}, {"site": "O2", "mean": -2.19, "tensor": [[-2.8, 1.33, 1.07], [1.29, -2.06, -0.71], [1.3, -0.83, -1.7]]}, {"site": "O3", "mean": -1.8, "tensor": [[-1.86, 0.62, -1.16], [0.61, -1.34, 0.66], [-1.05, 0.54, -2.19]]}, {"site": "O4", "mean": -2.13, "tensor": [[-2.23, -0.7, -1.29], [-0.88, -1.61, -0.86], [-1.3, -0.61, -2.56]]}, {"site": "O5", "mean": -2.22, "tensor": [[-2.86, -1.33, 0.99], [-1.47, -2.17, 0.75], [1.25, 0.8, -1.64]]}, {"site": "O6", "mean": -2.05, "tensor": [[-1.1, 0, 0.07], [0.03, -2.61, -1.44], [0.1, -1.35, -2.45]]}, {"site": "O7", "mean": -2.06, "tensor": [[-2.31, -0.76, 1.18], [-0.68, -1.52, 0.72], [1.05, 0.83, -2.36]]}, {"site": "O8", "mean": -2.23, "tensor": [[-1.19, 0.51, 0.23], [0.5, -3.74, -1.35], [0.16, -1.47, -1.77]]}, {"site": "O9", "mean": -2.19, "tensor": [[-3.48, 0.95, -1.15], [0.71, -1.38, 0.37], [-1.29, 0.57, -1.71]]}, {"site": "O10", "mean": -1.97, "tensor": [[-3.22, 0.94, -0.85], [0.92, -1.34, 0.39], [-1.17, 0.59, -1.36]]}, {"site": "O11", "mean": -1.99, "tensor": [[-1.02, 0.36, 0.1], [0.46, -3.6, -1.02], [0.08, -1.29, -1.35]]}, {"site": "O12", "mean": -1.74, "tensor": [[-1.87, -0.45, 1.09], [-0.53, -1.21, 0.67], [0.85, 0.53, -2.13]]}], "infrared_active_frequencies_cm-1": [16, 37, 39, 81, 81, 96, 97, 102, 102, 108, 109, 114, 115, 118, 120, 128, 129, 133, 138, 148, 160, 163, 173, 182, 192, 204, 204, 206, 215, 216, 218, 226, 229, 241, 244, 251, 251, 252, 259, 262, 273, 275, 290, 295, 296, 308, 314, 331, 339, 342, 352, 358, 361, 368, 376, 383, 396, 399, 418, 422, 429, 435, 437, 438, 441, 453, 465, 487, 503, 596, 597, 604, 607, 642, 648, 829, 836, 837, 839, 841, 847, 850, 858, 864, 951, 954, 955, 975, 981, 984, 1000, 1065, 1071, 1086, 1109, 1118, 1163, 1169, 1194], "permittivity_that_each_adds": [0.01, 0.03, 0.0, 0.0, 0.02, 0.01, 0.01, 0.01, 0.01, 0.03, 0.01, 0.01, 0.02, 0.01, 0.08, 0.03, 0.05, 0.06, 0.07, 0.0, 0.01, 0.0, 0.02, 0.1, 0.0, 0.14, 0.05, 0.48, 0.19, 0.26, 0.0, 0.04, 0.0, 0.21, 0.06, 0.18, 0.0, 0.33, 0.03, 0.31, 0.48, 0.74, 0.23, 0.03, 0.27, 0.03, 0.02, 0.02, 0.08, 0.0, 0.0, 0.01, 0.0, 0.02, 0.01, 0.03, 0.0, 0.0, 0.0, 0.0, 0.0, 0.0, 0.0, 0.0, 0.0, 0.08, 0.0, 0.0, 0.0, 0.0, 0.0, 0.0, 0.0, 0.01, 0.0, 0.13, 0.12, 0.17, 0.18, 0.02, 0.02, 0.05, 0.05, 0.0, 0.0, 0.04, 0.02, 0.0, 0.01, 0.0, 0.0, 0.0, 0.02, 0.07, 0.03, 0.04, 0.0, 0.02, 0.01], "other_optical_frequencies_cm-1": [], "highest_polar_longitudinal_frequency_cm-1": 1216}, "structure": {"cell": {"a": 15.837, "b": 9.092, "c": 9.525, "beta": 124.76}, "sites": [["Zr", "4a", 0, 0.2485, 0], ["Zr", "4a", 0.2227, 0.2493, 0.6481], ["As", "4a", 0.1065, 0.032, 0.8182], ["As", "4a", 0.253, 0.3945, 0.3323], ["S", "4a", 0.4692, 0.1085, 0.8229], ["O", "4a", 0.0233, 0.0709, 0.1476], ["O", "4a", 0.0377, 0.1417, 0.8588], ["O", "4a", 0.0625, 0.3224, 0.4693], ["O", "4a", 0.1433, 0.3247, 0.1662], ["O", "4a", 0.1772, 0.1351, 0.7772], ["O", "4a", 0.1857, 0.0751, 0.486], ["O", "4a", 0.2591, 0.3742, 0.5121], ["O", "4a", 0.2568, 0.4256, 0.8017], ["O", "4a", 0.3484, 0.3028, 0.3446], ["O", "4a", 0.3789, 0.1775, 0.8056], ["O", "4a", 0.4684, 0.0496, 0.3555], ["O", "4a", 0.4634, 0.1274, 0.6647]], "relaxed_in": "r²SCAN", "starting_structure": "a guess, made by putting other elements into another crystal's structure, and relaxing or resizing it with learned potentials"}, "ground_state": {"method": "r²SCAN", "program": "dft", "energy_above_hull_meV_per_atom": 0, "magnetic_order": "none"}, "notes_on_the_results": {"notes": ["Of the 5.99 that the ions add to the mean permittivity, 0.74 comes from the vibration at 275 cm⁻¹ (kinetic energy 82% O and 15% Zr) and 0.48 from that at 206 cm⁻¹ (71% O and 22% Zr). The lowest vibration that adds 0.1 or more is at 204 cm⁻¹ (81% O and 10% Zr), and adds 0.14. The polar vibrations' mean frequency, weighted by what each adds and taken over inverse squares, is 244 cm⁻¹. That leaves out those under 102 cm⁻¹, which together add only 0.09.", "The lowest optical vibration's kinetic energy is 96% O, and the highest one's 61% O and 37% S.", "The lowest frequency is too near zero to tell whether the crystal would distort, since for such a vibration a real one under 20 cm⁻¹ can't be told from an imaginary one."]}, "run_times": {"this_property": ["r²SCAN DFPT Γ-point phonons, permittivity and Born charges with their ground state (34 atoms, 16 k-points, further k-points of its own for the field's response): 4.5 min on 16 vCPUs (Intel Xeon)."]}}